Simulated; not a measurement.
{"formula": "HfCoP", "space_group": "P2_1/m", "property": "relaxed structure and formation energy", "method": {"name": "r²SCAN", "program": "dft", "known_error": "On compounds other than oxides and halides in our tests, it missed measured formation enthalpies by 0.06 eV per atom and volumes by 1.6% on average. Its competing phases and elements may have used any of our builds. Put on one zero, their energies agreed within 0.13 meV per atom in nine of ten, but about one magnetic run in fifty ended in another state."}, "notes": ["A learned potential took the relaxation's first steps, and DFT finished it. No distortion of lower symmetry was looked for, except any that an order of spins or orbitals brings, so the crystal may be unstable against one.", "The values with spin–orbit coupling rest on a further run, with no atom moved. All the others leave it out.", "The hull is built from a list of measured and predicted phases of these elements, in the same method. Most of those were relaxed by a learned potential and then loosely by DFT, which in a few left the potential's cell as it was.", "In our tests the cohesive energies of 22 transition metals missed by 0.4 eV per atom on average, and a compound carries its elements' errors in proportion.", "The states at the Fermi level are averaged over about 0.1 eV.", "A label such as Hf1 counts that element's sites, in the structure's order.", "The formation energy is relative to hcp Hf, ferromagnetic fcc Co (lower in r²SCAN than its usual form) and black P (measured enthalpies usually start from red P or else from white P, which lies higher).", "r²SCAN puts the magnetic metals Cr, Fe and Co too low in energy beside many of their compounds, so one that has been made can seem unstable, most of all where that element is among its competing phases. In our tests, the formation energies of CoSb, Co₂P, Zr₂Co, HfCo₂, FeGe, FeSi and Cr₃Si lay about 0.1 to 0.2 eV per atom above measured ones, but those of Pt's alloys with Cr or Fe (CrPt₃, FePt, FePt₃ and Fe₃Pt) lay about as far below."], "structure": {"cell": {"a": 6.179, "b": 3.67, "c": 10.657, "beta": 90.16}, "sites": [["Hf", "2e", 0.0211, 0.25, 0.1221], ["Hf", "2e", 0.1555, 0.25, 0.4226], ["Hf", "2e", 0.5227, 0.25, 0.2066], ["Co", "2e", 0.1403, 0.25, 0.7054], ["Co", "2e", 0.5065, 0.25, 0.5901], ["Co", "2e", 0.641, 0.25, 0.9587], ["P", "2e", 0.2717, 0.25, 0.9241], ["P", "2e", 0.7259, 0.25, 0.4147], ["P", "2e", 0.771, 0.25, 0.7486]], "relaxed_in": "r²SCAN", "before_relaxation": {"source": "a calculated one from the Alexandria database", "space_group": "P2_1/m", "cell": {"a": 6.22, "b": 3.688, "c": 10.723, "beta": 90.2}, "sites": [["Hf", "2e", 0.0222, 0.25, 0.122], ["Hf", "2e", 0.1555, 0.25, 0.4222], ["Hf", "2e", 0.523, 0.25, 0.2071], ["Co", "2e", 0.1398, 0.25, 0.7052], ["Co", "2e", 0.5069, 0.25, 0.5903], ["Co", "2e", 0.6424, 0.25, 0.9587], ["P", "2e", 0.271, 0.25, 0.9234], ["P", "2e", 0.7275, 0.25, 0.4148], ["P", "2e", 0.7705, 0.25, 0.7488]]}}, "values": {"formation_energy_eV_per_atom": -1.065, "energy_above_hull_meV_per_atom": 33, "cohesive_energy_eV_per_atom": 5.89, "band_gap_eV": 0.0, "states_at_fermi_level_per_eV_per_atom": 0.31, "unenhanced_sommerfeld_coefficient_mJ_per_K2_per_mol_of_atoms": 0.72, "density_g_per_cm3": 11.07, "volume_Å3_per_atom": 13.43, "magnetic_order": "none", "formation_energy_with_spin_orbit_eV_per_atom": -1.066, "band_gap_with_spin_orbit_eV": 0.0, "states_at_fermi_level_with_spin_orbit_per_eV_per_atom": 0.31, "dimensions_of_bonding": 3, "is_polar": false, "nearest_neighbours_Å": {"Co–P": 2.28, "Hf–P": 2.54}, "neighbours": {"Hf1": "5 P (3 at 2.62 and 2 at 2.63 Å), 5 Co (2 at 2.78, 2 at 2.91 and 1 at 2.92 Å) and 5 Hf at 3.19 to 3.31 Å", "Hf2": "5 P (4 at 2.63 and 1 at 2.66 Å), 6 Co at 2.78 to 3.02 Å and 4 Hf (2 at 3.13, 1 at 3.24 and 1 at 3.31 Å) [1 more P at 3.53 Å]", "Hf3": "5 P (1 at 2.54 and 4 at 2.63 Å), 7 Co (3 at 2.74, 2 at 2.84 and 2 at 2.93 Å) and 3 Hf (1 at 3.21, 1 at 3.22 and 1 at 3.24 Å) [1 more P at 3.38 Å]", "Co1": "4 P (1 at 2.33, 2 at 2.39 and 1 at 2.47 Å), 1 Co at 2.58 Å and 7 Hf (2 at 2.78, 4 at 2.93 and 1 at 3.02 Å) [CoP₄ tetrahedron, angles 98 to 117°]", "Co2": "4 P (1 at 2.31, 2 at 2.33 and 1 at 2.35 Å), 3 Co (1 at 2.58 and 2 at 2.66 Å) and 5 Hf (2 at 2.78, 1 at 2.80 and 2 at 2.84 Å) [CoP₄ tetrahedron, angles 100 to 116°]", "Co3": "4 P (2 at 2.28, 1 at 2.31 and 1 at 2.38 Å), 2 Co at 2.68 Å and 6 Hf (3 at 2.74, 2 at 2.91 and 1 at 2.92 Å) [CoP₄ tetrahedron, angles 101 to 116°]", "P1": "4 Co (2 at 2.28, 1 at 2.31 and 1 at 2.47 Å) and 5 Hf (3 at 2.62 and 2 at 2.63 Å)", "P2": "5 Co (1 at 2.31, 2 at 2.33 and 2 at 2.39 Å) and 4 Hf (1 at 2.54, 2 at 2.63 and 1 at 2.66 Å)", "P3": "3 Co (1 at 2.33, 1 at 2.35 and 1 at 2.38 Å) and 6 Hf at 2.63 Å"}, "lowest_mixture_of_other_formulas": [{"formula": "Hf2Co4P3", "space_group": "P-62m", "share_of_atoms": 0.667, "formation_energy_eV_per_atom": -0.943, "structure_is_from": "the Materials Project"}, {"formula": "Hf5CoP3", "space_group": "Pnma", "share_of_atoms": 0.333, "formation_energy_eV_per_atom": -1.133, "structure_is_from": "the Materials Project"}], "energy_above_that_mixture_meV_per_atom": -58}, "notes_on_the_results": {"notes": ["Through its 5 P, Hf1 shares edges with 7 Hf and 5 Co, and corners with 8 Hf (Hf–P–Hf 135 to 140°) and 8 Co. Through its 5 P, Hf2 shares edges with 6 Hf and 6 Co, and corners with 7 Hf (Hf–P–Hf 121 to 140°) and 9 Co. Through its 5 P, Hf3 shares edges with 5 Hf and 7 Co, and corners with 11 Hf (Hf–P–Hf 121 to 137°) and 5 Co. Through its 4 P, Co1 shares edges with 7 Hf and 1 Co, and corners with 5 Hf and 11 Co (Co–P–Co 101 to 144°). Through its 4 P, Co2 shares edges with 5 Hf and 3 Co, and corners with 8 Hf and 8 Co (Co–P–Co 104 to 144°). Through its 4 P, Co3 shares edges with 6 Hf and 2 Co, and corners with 9 Hf and 7 Co (Co–P–Co 107 to 126°).", "The crystal lies 33 meV per atom above another structure of this formula, one from the Materials Project in space group Pnma. That structure has a formation energy of −1.098 eV per atom and 13.4 Å³ per atom, and is listed with 12 atoms in its primitive cell. On its own mesh of k-points, that structure's gap is zero in r²SCAN. The Materials Project or the COD lists a sample in that space group.", "No lower state came from starting with parallel or opposed spins."]}, "run_times": {"relaxation_and_ground_state": ["The learned potential PET-OMat, first guess at the structure, which DFT may not use (18 atoms): 10 s on 4 vCPUs (AMD EPYC).", "r²SCAN single point (18 atoms, 40 k-points, spin-polarised): 53 s on 4 vCPUs (Intel Xeon).", "r²SCAN single point, 17 runs: from 13 s (18 atoms, 144 k-points, light settings) to 2.0 min (36 atoms, 72 k-points, spin-polarised, light settings) on 16 vCPUs (Intel Xeon), summing to 13 min.", "r²SCAN relaxation (18 atoms, 150 k-points, 5 steps): 30 s on 16 vCPUs (Intel Xeon).", "r²SCAN single point with band energies (18 atoms, 192 k-points, bands at 284 k-points): 55 s on 16 vCPUs (Intel Xeon).", "r²SCAN single point with density of states (18 atoms, 72 k-points, 576-point k-mesh for the density of states): 29 s on 16 vCPUs (Intel Xeon).", "r²SCAN+SOC single point with density of states (18 atoms, 72 k-points, 576-point k-mesh for the density of states): 2.2 min on 16 vCPUs (Intel Xeon).", "Together these used 4.7 vCPU-hours."]}}